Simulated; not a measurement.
{"formula": "Y2Fe2Rh3B4", "space_group": "Fmmm", "property": "relaxed structure and formation energy", "method": {"name": "r²SCAN", "program": "dft", "known_error": "On magnetic metals in our tests, it missed measured formation enthalpies by 0.08 eV per atom and volumes by 2% on average. Its competing phases and elements may have used any of our builds. Put on one zero, their energies agreed within 0.13 meV per atom in nine of ten, but about one magnetic run in fifty ended in another state."}, "notes": ["A learned potential took the relaxation's first steps, and DFT finished it. No distortion of lower symmetry was looked for, except any that an order of spins or orbitals brings, so the crystal may be unstable against one.", "The hull is built from a list of measured and predicted phases of these elements, in the same method. Most of those were relaxed by a learned potential and then loosely by DFT, which in a few left the potential's cell as it was.", "In our tests the cohesive energies of 22 transition metals missed by 0.4 eV per atom on average, and a compound carries its elements' errors in proportion.", "The states at the Fermi level are averaged over about 0.1 eV.", "A label such as Rh1 counts that element's sites, in the structure's order.", "Our list of phases has no other structure of this formula, so none was compared.", "r²SCAN puts the magnetic metals Cr, Fe and Co too low in energy beside many of their compounds, so one that has been made can seem unstable, most of all where that element is among its competing phases. In our tests, the formation energies of CoSb, Co₂P, Zr₂Co, HfCo₂, FeGe, FeSi and Cr₃Si lay about 0.1 to 0.2 eV per atom above measured ones, but those of Pt's alloys with Cr or Fe (CrPt₃, FePt, FePt₃ and Fe₃Pt) lay about as far below.", "r²SCAN can give a metal moments that are too large, or that the real one lacks, and can choose the wrong order."], "structure": {"cell": {"a": 5.299, "b": 9.724, "c": 11.282}, "sites": [["Y", "8i", 0, 0, 0.3563], ["Fe", "8e", 0.25, 0.25, 0], ["Rh", "4a", 0, 0, 0], ["Rh", "8f", 0.25, 0.25, 0.25], ["B", "16m", 0, 0.1635, 0.1262]], "relaxed_in": "r²SCAN", "before_relaxation": {"source": "a calculated one from the Open Quantum Materials Database", "space_group": "Fmmm", "cell": {"a": 5.395, "b": 9.483, "c": 11.266}, "sites": [["Y", "8i", 0, 0, 0.3614], ["Fe", "8e", 0.25, 0.25, 0], ["Rh", "4a", 0, 0, 0], ["Rh", "8f", 0.25, 0.25, 0.25], ["B", "16m", 0, 0.1747, 0.1193]]}}, "values": {"formation_energy_eV_per_atom": -0.573, "energy_above_hull_meV_per_atom": 74, "cohesive_energy_eV_per_atom": 5.91, "band_gap_eV": 0.0, "states_at_fermi_level_per_eV_per_atom": 0.37, "unenhanced_sommerfeld_coefficient_mJ_per_K2_per_mol_of_atoms": 0.88, "density_g_per_cm3": 7.33, "volume_Å3_per_atom": 13.21, "magnetic_order": "antiferromagnetic", "kind_of_order_is_decided_in_this_method": true, "net_moment_μB_per_formula_unit": 0.0, "dimensions_of_bonding": 3, "is_polar": false, "nearest_neighbours_Å": {"Rh–B": 2.1, "Fe–B": 2.12, "Y–Rh": 3.02}, "neighbours": {"Y": "6 Rh (4 at 3.02 and 2 at 3.11 Å), 8 B (2 at 3.04, 4 at 3.10 and 2 at 3.28 Å), 4 Fe at 3.21 Å and 3 Y (1 at 3.24 and 2 at 3.57 Å)", "Fe": "4 B at 2.12 Å, 2 Fe at 2.65 Å, 4 Rh (2 at 2.77 and 2 at 2.82 Å) and 4 Y at 3.21 Å", "Rh1": "4 B at 2.13 Å, 4 Fe at 2.77 Å and 4 Y at 3.11 Å", "Rh2": "4 B at 2.10 Å, 2 Rh at 2.65 Å, 2 Fe at 2.82 Å and 4 Y at 3.02 Å", "B": "3 Rh (2 at 2.10 and 1 at 2.13 Å), 2 Fe at 2.12 Å and 4 Y (1 at 3.04, 2 at 3.10 and 1 at 3.28 Å)"}, "lowest_mixture_of_other_formulas": [{"formula": "YRh2B", "space_group": "Cmcm", "share_of_atoms": 0.364, "formation_energy_eV_per_atom": -0.821, "structure_is_by_analogy": true}, {"formula": "YRhB2", "space_group": "Pnma", "share_of_atoms": 0.364, "formation_energy_eV_per_atom": -0.776, "structure_is_from": "our own calculations"}, {"formula": "Fe2B", "space_group": "I4/mcm", "share_of_atoms": 0.273, "formation_energy_eV_per_atom": -0.243, "structure_is_from": "the Materials Project"}], "energy_above_that_mixture_meV_per_atom": 74}, "notes_on_the_results": {"notes": ["The formation energy is relative to hcp Y (ferromagnetic in r²SCAN, unlike the real metal; the moments lower that metal by about 40 meV per Y atom), ferromagnetic bcc Fe, fcc Rh and α-rhombohedral B."]}, "run_times": {"relaxation_and_ground_state": ["The learned potential PET-OMat, first guess at the structure, which DFT may not use (11 atoms): 9 s on 4 vCPUs (Intel Xeon).", "r²SCAN single point, 6 runs (11 atoms): from 14 s (240 k-points, light settings) to 27 s (256 k-points, spin-polarised, light settings) on 4 vCPUs (Intel Xeon), summing to 2.2 min.", "r²SCAN single point, 16 runs (spin-polarised): from 9 s (22 atoms, 120 k-points, light settings) to 61 s (22 atoms, 384 k-points) on 16 vCPUs, summing to 6.0 min.", "r²SCAN relaxation, 4 runs: from 6 s (11 atoms, 256 k-points, 7 steps) to 23 s (22 atoms, 144 k-points, spin-polarised, 5 steps) on 16 vCPUs (AMD EPYC), summing to 56 s.", "r²SCAN single point with band energies (22 atoms, 384 k-points, bands at 160 k-points, spin-polarised): 2.7 min on 16 vCPUs (Intel Xeon).", "Together these used 2.7 vCPU-hours."]}}